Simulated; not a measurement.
{"formula": "K5NaO2Br2", "space_group": "Amm2", "property": "relaxed structure and formation energy", "method": {"name": "r²SCAN+rVV10", "program": "dft"}, "notes": ["A learned potential took the relaxation's first steps, and DFT finished it. No distortion of lower symmetry was looked for, except any that an order of spins or orbitals brings, so the crystal may be unstable against one.", "The hull is built from a list of measured and predicted phases of these elements, in the same method. Most of those were relaxed by a learned potential and then loosely by DFT, which in a few left the potential's cell as it was.", "A label such as K1 counts that element's sites, in the structure's order.", "The formation energy is relative to bcc K, bcc Na, O₂ molecules and solid Br₂.", "Our list of phases has no other structure of this formula, so none was compared.", "The gap in r²SCAN+rVV10 is typically 20 to 30% too narrow, by our tests."], "structure": {"cell": {"a": 5.208, "b": 9.54, "c": 10.368}, "sites": [["K", "2a", 0, 0, 0], ["K", "4d", 0, 0.2315, 0.2644], ["K", "4e", 0.5, 0.2331, 0.5102], ["Na", "2a", 0, 0, 0.5403], ["O", "4d", 0, 0.2286, 0.5153], ["Br", "2b", 0.5, 0, 0.2378], ["Br", "2b", 0.5, 0, 0.7739]], "relaxed_in": "r²SCAN+rVV10", "before_relaxation": {"source": "a calculated one, made by putting other elements into a structure from the Materials Project or the Crystallography Open Database and relaxing it with the learned potential PET-OMat", "space_group": "Amm2", "cell": {"a": 5.347, "b": 9.746, "c": 10.606}, "sites": [["K", "2a", 0, 0, 0], ["K", "4d", 0, 0.2323, 0.2654], ["K", "4e", 0.5, 0.232, 0.5151], ["Na", "2a", 0, 0, 0.5351], ["O", "4d", 0, 0.229, 0.5163], ["Br", "2b", 0.5, 0, 0.2431], ["Br", "2b", 0.5, 0, 0.7783]]}}, "values": {"formation_energy_eV_per_atom": -1.538, "energy_above_hull_meV_per_atom": 13, "cohesive_energy_eV_per_atom": 2.98, "band_gap_eV": 1.62, "gap_is_direct": true, "least_direct_gap_eV": 1.62, "density_g_per_cm3": 2.65, "volume_Å3_per_atom": 25.76, "magnetic_order": "none", "dimensions_of_bonding": 3, "is_polar": true, "nearest_neighbours_Å": {"Na–O": 2.2, "K–O": 2.59, "K–Br": 3.43}, "neighbours": {"K1": "2 O at 2.59 Å (173° apart), 4 Br (2 at 3.50 and 2 at 3.59 Å) and 8 K (2 at 3.52, 2 at 3.54 and 4 at 3.64 Å) [KO₂Br₄ octahedron, angles 85 to 96°]", "K2": "2 O at 2.60 and 2.61 Å (172° apart), 4 Br (2 at 3.43 and 2 at 3.65 Å), 2 Na at 3.46 and 3.61 Å and 6 K at 3.52 to 3.72 Å [KO₂Br₄ octahedron, angles 85 to 99°]", "K3": "2 O at 2.60 Å (177° apart), 2 Na at 3.44 Å and 4 Br at 3.47 to 3.59 Å [KO₂Br₄ octahedron, angles 84 to 103°]", "Na": "2 O at 2.20 Å (166° apart), 6 K (4 at 3.44 and 2 at 3.46 Å) and 2 Br at 3.56 Å [2 more Br at 4.08 Å]", "O": "1 Na at 2.20 Å and 5 K (1 at 2.59, 3 at 2.60 and 1 at 2.61 Å)", "Br1": "10 K (4 at 3.43, 2 at 3.47 and 4 at 3.59 Å)", "Br2": "10 K at 3.50 to 3.65 Å and 2 Na at 3.56 Å"}, "lowest_mixture_of_other_formulas": [{"formula": "K6OBr4", "space_group": "R-3c", "share_of_atoms": 0.55, "formation_energy_eV_per_atom": -1.779, "structure_is_by_analogy": true}, {"formula": "KNaO", "space_group": "P4/nmm", "share_of_atoms": 0.3, "formation_energy_eV_per_atom": -1.304, "structure_is_from": "the Materials Project"}, {"formula": "K2O", "space_group": "Fm-3m", "share_of_atoms": 0.15, "formation_energy_eV_per_atom": -1.214, "structure_is_from": "the Materials Project"}], "energy_above_that_mixture_meV_per_atom": 13}, "notes_on_the_results": {"notes": ["Through its 2 O and 2 Br, Na shares corners with 2 Na (Na–Br–Na 94°). That count leaves out K.", "No moments survive from a start with parallel spins.", "The band gap is direct, at Γ."], "on_the_method": {"known_error": "On compounds with a large volume per atom in our tests, it missed measured formation enthalpies by 0.06 eV per atom and volumes by 1.7% on average. Its competing phases and elements may have used any of our builds. Put on one zero, their energies agreed within 0.13 meV per atom in nine of ten, but about one magnetic run in fifty ended in another state."}}, "run_times": {"relaxation_and_ground_state": ["The learned potential PET-MAD, first guess at the structure, which DFT may not use (10 atoms): 12 s on 4 vCPUs (AMD EPYC).", "r²SCAN+rVV10 single point, 2 runs (10 atoms): 18 s (144 k-points) and 20 s (48 k-points, spin-polarised) on 4 vCPUs (Intel Xeon 6975P-C).", "r²SCAN+rVV10 relaxation (10 atoms, 48 k-points, 5 steps): 16 s on 4 vCPUs (Intel Xeon 6975P-C).", "r²SCAN+rVV10 single point with band energies, 2 runs (10 atoms, 48 k-points): 13 s (bands at 12 k-points) and 17 s (bands at 67 k-points) on 4 vCPUs.", "Together these used 6.4 vCPU-minutes."]}}